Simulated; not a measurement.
{"formula": "MgSiO3", "space_group": "C2/c", "property": "infrared spectrum", "method": {"name": "r²SCAN, from the harmonic vibrations at Γ and the Born charges", "program": "dft", "known_error": "In our tests of r²SCAN on 200 measured infrared and Raman lines of 41 crystals, half of the frequencies were within 1.6% and nine in ten within 7%, soft ones worst, but no intensity was compared with a measurement."}, "notes": ["By symmetry, the optical modes are 14Ag + 16Bg, seen in Raman spectra alone; and 13Au + 14Bu, seen in infrared spectra alone.", "The lines are at their harmonic, transverse frequencies. Stability away from Γ wasn't calculated. Only some are described one by one, mostly the strongest. Intensities are areas, averaged over directions and for a mole of the formula as it's written. A relative one has the largest as 100, and is null where symmetry forbids the line. Brackets give the direction of the field that is absorbed. Only the main shares of the kinetic energy are given. A line with no motion named may still stretch bonds.", "The remaining notes are on the crystal's structure and ground state.", "The gap in r²SCAN is typically 20 to 30% too narrow, by our tests."], "caution": "Some of these results are doubtful; see the notes after them.", "structure": {"cell": {"a": 10.063, "b": 8.719, "c": 5.309, "beta": 112.49}, "sites": [["Mg", "4e", 0, 0.0977, 0.25], ["Mg", "4e", 0, 0.7378, 0.25], ["Si", "8f", 0.2081, 0.4097, 0.2038], ["O", "8f", 0.1183, 0.0931, 0.6648], ["O", "8f", 0.1223, 0.2521, 0.1579], ["O", "8f", 0.1513, 0.4709, 0.8826]], "relaxed_in": "r²SCAN", "starting_structure": "a calculated one from the Materials Project"}, "values": {"infrared_active_lines": 27, "strongest_line_cm-1": 939, "its_intensity_km_per_mol": 516, "total_intensity_km_per_mol": 3393, "highest_polar_longitudinal_frequency_cm-1": 1147, "lines": [{"frequency_cm-1": 118, "symmetry": "Ag", "relative_intensity": null, "raman_active": true, "kinetic_energy": "O 73%, Si 27%"}, {"frequency_cm-1": 360, "symmetry": "Bu (⊥ b)", "relative_intensity": 36, "raman_active": false, "kinetic_energy": "Mg 63%, O 33%"}, {"frequency_cm-1": 464, "symmetry": "Au (∥ b)", "relative_intensity": 25, "raman_active": false, "kinetic_energy": "O 70%, Si 23%"}, {"frequency_cm-1": 482, "symmetry": "Bu (⊥ b)", "relative_intensity": 96, "raman_active": false, "kinetic_energy": "O 64%, Mg 20%, Si 16%"}, {"frequency_cm-1": 896, "symmetry": "Au (∥ b)", "relative_intensity": 40, "raman_active": false, "kinetic_energy": "O 79%, Si 21%", "motion": "stretches Si–O"}, {"frequency_cm-1": 939, "symmetry": "Bu (⊥ b)", "relative_intensity": 100, "raman_active": false, "kinetic_energy": "O 79%, Si 21%", "motion": "stretches Si–O"}, {"frequency_cm-1": 951, "symmetry": "Bu (⊥ b)", "relative_intensity": 92, "raman_active": false, "kinetic_energy": "O 65%, Si 35%", "motion": "stretches Si–O"}, {"frequency_cm-1": 1005, "symmetry": "Au (∥ b)", "relative_intensity": 37, "raman_active": false, "kinetic_energy": "O 89%", "motion": "stretches Si–O"}, {"frequency_cm-1": 1057, "symmetry": "Bu (⊥ b)", "relative_intensity": 43, "raman_active": false, "kinetic_energy": "O 61%, Si 39%", "motion": "stretches Si–O"}, {"frequency_cm-1": 1077, "symmetry": "Au (∥ b)", "relative_intensity": 42, "raman_active": false, "kinetic_energy": "O 61%, Si 39%", "motion": "stretches Si–O"}], "all_absorbing_lines_cm-1": [164, 214, 243, 288, 288, 309, 327, 345, 346, 360, 387, 397, 413, 449, 464, 482, 487, 537, 543, 639, 750, 896, 939, 951, 1005, 1057, 1077], "their_relative_intensities": [1, 10, 3, 0, 14, 21, 12, 3, 1, 36, 0, 7, 10, 20, 25, 96, 19, 0, 15, 9, 1, 40, 100, 92, 37, 43, 42]}, "ground_state": {"method": "r²SCAN", "program": "dft", "energy_above_hull_meV_per_atom": 7, "magnetic_order": "none"}, "notes_on_the_results": {"notes": ["The second strongest line, at 482 cm⁻¹, is 96% as strong as the strongest, so a small error could make them change places.", "The Born charges, as means over directions and each element's atoms, are 2.11 for Mg, 3.14 for Si and −1.75 for O.", "The remaining notes are on the crystal's structure and ground state.", "The crystal lies 7 meV per atom above another structure of this formula, a measured one (COD 1548551) in space group P2_1/c."]}, "run_times": {"this_property": ["r²SCAN DFPT Γ-point phonons, permittivity and Born charges with their ground state (20 atoms, 45 k-points): 2.7 min on 16 vCPUs (AMD EPYC)."]}}